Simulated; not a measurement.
{"formula": "Ag2InAlSe4", "space_group": "I-4", "property": "doping limits", "method": {"name": "r²SCAN+rVV10 supercells of the charged native defects, at one k-point, corrected for their size, and set against HSE06's band edges", "program": "VASP 6.6.1, with our DFT code for the band edges and the permittivity, and pydefect 0.10.1 for the correction", "known_error": "Where two crystals' limits differed by 0.75 eV or more, the one with the lower value had reached the higher measured carrier density in 26 of 26 p-type pairs, mostly against three oxides, and 36 of 47 n-type ones, and in wide gaps the limits can be too hopeful by 0.7 eV or more."}, "notes": ["A limit is the Fermi level at which the first of these native defects costs nothing, and says nothing of whether a dopant dissolves or is shallow.", "The remaining notes are on the crystal's structure and ground state.", "r²SCAN+rVV10 puts Cu's and Ag's filled d levels too high, so such a compound's gap is typically 0.6 to 1.1 eV too narrow, and can close."], "values": {"host_band_gap_eV": 1.61, "p_type_limit_above_valence_band_eV": 0.1, "n_type_limit_below_conduction_band_eV": 0.35, "growth_for_these_limits": "the best for each doping"}, "structure": {"cell": {"a": 6.051, "c": 11.316}, "sites": [["Ag", "2a", 0, 0, 0], ["Ag", "2c", 0, 0.5, 0.25], ["In", "2b", 0, 0, 0.5], ["Al", "2d", 0, 0.5, 0.75], ["Se", "8g", 0.2292, 0.2652, 0.632]], "relaxed_in": "r²SCAN+rVV10", "starting_structure": "a calculated one from the Materials Project"}, "ground_state": {"method": "r²SCAN+rVV10", "program": "our DFT code", "energy_above_hull_meV_per_atom": 1, "magnetic_order": "none"}, "notes_on_the_results": {"notes": ["The limits are from vacancies of Ag, In, Al and Se; interstitial Ag, In, Al and Se; the antisites Se on Ag, Se on Al, Se on In, Ag on Se, Al on Se, Al on Ag, In on Se, In on Ag, Ag on Al, Ag on In and In on Al. Net charges are in brackets, with any spin. With its electrons paired, each is taken at its usual charges, or, if it has none, at growing charges of both signs, up to one that is too great for it, and beyond 4 only as far as its ions' full charges lead. Unpaired electrons are tried where one of those states has a level for them. A listed state needn't be the defect's stable one anywhere in the gap, and at a high charge may include carriers that the host traps beside it. The supercell has 48 atoms, and its images lie 11.1 Å apart. There, at one mean-value k-point, away from Γ, VASP relaxed 84 defect structures with PBEsol, and then, with r²SCAN+rVV10, each defect's best at each charge that it held. A relaxation stops, often at its first step in the second functional, once it is predicted to gain under 4 meV more in the first or 8 meV in the second, and that gain is counted. One that runs out of steps may have up to 50 meV left. The size correction (after Kumagai and Oba) uses a static permittivity of 9.6 to 9.7 by axis.", "Aligned by the mean electrostatic potential, HSE06's valence-band top lies 0.38 eV below r²SCAN+rVV10's, and its conduction-band bottom 0.21 eV above r²SCAN+rVV10's, whose gap is 1.01 eV with the supercell's settings. The chemical potentials are bounded by the crystal's competing phases, calculated in our DFT code with r²SCAN+rVV10 at 0 K. Any lower form of its own formula is ignored.", "p-type limit: 0.10 eV, counted from the valence-band top into the gap. With the Fermi level there, In on Ag (2+) costs nothing. By HSE06's edges that is too near the edge to tell whether p-type doping is hindered. This is in the growth that favours p-type doping most, with chemical potentials, counted from the elements at 0 K, of −0.16 eV for Ag, −1.73 eV for In, −2.59 eV for Al and −0.05 eV for Se, in equilibrium with solid AgAlSe₂ from the Materials Project, solid AgInSe₂ from the Materials Project, solid AgSe₂ (structure by analogy) and solid Ag₂Se from the Materials Project. The limit depends on how stable solid AgSe₂ really is, for which only a predicted structure was used.", "In that growth, with the Fermi level at the valence-band top, the formation energies, in the order in which the donors would pin it, are −0.19 eV for In on Ag (2+), 0.10 eV for Al on Ag (2+), 0.24 eV for interstitial Ag (+), 1.47 eV for interstitial Al (3+), 1.68 eV for interstitial In (3+), 2.10 eV for Se on Ag (3+), 1.59 eV for the Se vacancy (2+), 1.62 eV for interstitial In (2+, spin 1/2), 2.55 eV for Ag on Se (3+), 2.76 eV for In on Se (3+), 0.92 eV for Se on Ag (+), 1.02 eV for In on Ag (+, spin 1/2), 1.12 eV for Se on Al (+), 1.17 eV for Se on In (+), 4.04 eV for Al on Se (3+), 3.22 eV for In on Se (2+, spin 1/2), 2.01 eV for interstitial In (+), 2.02 eV for Ag on Se (+), 4.17 eV for Al on Se (2+, spin 1/2), 2.77 eV for the Se vacancy (+, spin 1/2), 3.45 eV for In on Se (+) and 5.01 eV for Al on Se (+). Where a defect costs more at a greater charge, by these energies it never takes that charge with the Fermi level in the gap. For Al on Se (5+) there is only a rough estimate from PBEsol, by which it would pin the Fermi level later. In on Ag (2+) has 4 Se at 2.60 Å, where Ag had 4 Se at 2.63 Å.", "n-type limit: 0.35 eV, counted from the conduction-band bottom into the gap. With the Fermi level there, the Ag vacancy (−) costs nothing. This is in the growth that favours n-type doping most, with chemical potentials, counted from the elements at 0 K, of 0.00 eV for Ag, −1.25 eV for In, −2.10 eV for Al and −0.37 eV for Se, in equilibrium with elemental Ag, solid AgAlSe₂ from the Materials Project, solid AgInSe₂ from the Materials Project and solid Ag₂Se from the Materials Project.", "In that growth, with the Fermi level at the conduction-band bottom, the formation energies, in the order in which the acceptors would pin it, are −0.35 eV for the Ag vacancy (−), 0.12 eV for Ag on In (2−), 0.30 eV for Ag on Al (2−), 0.83 eV for the Al vacancy (3−), 0.96 eV for the In vacancy (3−), 0.99 eV for the Al vacancy (2−, spin 1/2), 0.54 eV for Ag on In (−, spin 1/2), 1.14 eV for the In vacancy (2−, spin 1/2), 0.65 eV for Ag on Al (−, spin 1/2), 1.80 eV for interstitial Se (2−), 2.24 eV for the Se vacancy (2−), 5.25 eV for In on Se (3−), 1.96 eV for the Se vacancy (−, spin 1/2), 5.89 eV for Al on Se (3−), 2.02 eV for interstitial Se (−, spin 1/2), 4.58 eV for In on Se (2−, spin 1/2), 5.46 eV for Al on Se (2−, spin 1/2), 2.91 eV for Ag on Se (−), 4.04 eV for In on Se (−) and 4.90 eV for Al on Se (−). Where a defect costs more at a greater charge, by these energies it never takes that charge with the Fermi level in the gap. For Ag on Se (3−), a lower form of Al on Se (3−) and a lower form of In on Se (3−) there is only a rough estimate from PBEsol, by which each would pin the Fermi level later. Around the Ag vacancy (−), its 4 nearest Se (at first 2.65 Å away) move about 0.2 Å inwards.", "Se on Ag (2+), Se on Al (3+), Se on Al (2+), Se on In (3+), Se on In (2+), Ag on Se (2+), In on Se (5+) and In on Se (4+) are left out, since each doesn't hold that charge here, and takes electrons from the valence band or from distant atoms. In on Al (2−) and In on Al (−) are left out, since each doesn't hold that charge here, and gives electrons to the conduction band or to distant atoms. Whether a defect holds a charge was tested only in PBEsol or r²SCAN, so a state that is left out might be held with the Fermi level between r²SCAN's band edge and HSE06's. The p-type limit lies beyond r²SCAN's own band edge, so such a state could pin the Fermi level sooner."]}, "run_times": {"this_property": ["Our DFT code, r²SCAN single point, 2 runs (8 atoms): 12 s (200 k-points) and 14 s (4×4×4 k-mesh) on 4 vCPUs.", "Our DFT code, r²SCAN single point with band energies, 3 runs (8 atoms): from 7 s (5×5×5 k-mesh, bands at 4 k-points) to 13 s (4×4×4 k-mesh, bands at 3 k-points) on 4 vCPUs, summing to 31 s.", "Our DFT code, HSE06 single point with band energies (8 atoms, 75 k-points, bands at 2 k-points): 43 s on 16 vCPUs (AMD EPYC).", "Our DFT code, r²SCAN DFPT Γ-point phonons, permittivity and Born charges with their ground state (8 atoms, 5×5×5 k-mesh, 8×8×8 k-mesh for the density and further k-points of its own for the field's response): 3.4 min on 4 vCPUs (AMD EPYC).", "pydefect, finite-size charge corrections, 128 runs: 2 s each on 4 vCPUs (Intel Xeon), summing to 4.3 min.", "Its runs, timed or not, include those on the perfect crystal, and any on an element, but not those behind its hull of competing phases."]}}